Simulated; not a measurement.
{"film": "amorphous In–Ga–Zn oxide (In:Ga:Zn = 1:3:2)", "defect": "an oxygen vacancy", "method": "Plane-wave PAW DFT in VASP 6.6.1, with the potentials In_d, Ga_d_GW, Zn, O and H, at 450 eV, in a periodic amorphous cell of about 72 metal atoms, made self-consistent at the one k-point (¼, ¼, ¼). Each run begins with a rough one in PBEsol, which in a charged cell gives a BRMIX warning, as it starts from neutral atoms. Every run is a single point at a structure that r²SCAN relaxed in our DFT code, in a cell that a learned potential had quenched. A defect's structure is a minimum from a search about one site. It needn't be the lowest there, nor its charge the stable one. The cell has one defect for about 100 O, and a uniform background cancels any charge. Its O are matched to the perfect film's by the least movement, which also names any vacant site, and a distance from the defect is from the nearest of that site and its H. The O K edge is the absorption of X-rays by one O's 1s electron, in the dipole approximation, as the mean of three polarisations. The cell is made self-consistent, without spin, with a whole 1s electron or half of one taken from that O and from the cell, in the meta-GGA r²SCAN or LAK. With that density held, the empty levels are found at four special k-points. A line's energy is its level, plus the cost in total energy of the whole hole in the same functional, plus one constant for each method, which puts crystalline ZnO's highest peak at 537.6 eV, the median of seven published spectra, which span 1.1 eV. Lines are Gaussians, 1 eV wide at half height, and there are no vibrations or excitations of a second electron. Everything is for 528 to 548 eV. The edge is where the cross-section first reaches 0.25 Mb, the mean energy is weighted by it, and a peak is a maximum that stands out by 3% of the highest. An initial-state shift is the depth of r²SCAN's 1s level with no hole, less the mean in the perfect cell. For that, the levels of the half of the atoms that lie furthest from the defect are aligned with the perfect cell's. The O is the hydroxyl's, or at a vacancy the one within 4 Å whose level the vacancy changes most, up or down. It's compared with the O at the same site of the perfect film. A film's spectrum would be the mean over all its O. In, Ga and Zn count as bonded to O within 2.65, 2.35 and 2.5 Å, and to H within 2.45, 2.2 and 2.25, and H to O within 1.3.", "film's_making": "The film is modelled by 8 cubic, periodic and stoichiometric cells of 168 atoms, with no surface and no hydrogen of their own. A learned potential cooled each from a melt, at 10 K/ps from 1,900 to 700 K, at no pressure. r²SCAN relaxed the cells to zero pressure, though a cube keeps a shear stress of about 1 GPa, and aged them: it put a vacancy (neutral, and +2) or a proton at each O, or a hydride beside each metal atom, relaxed, undid that and relaxed again, and kept any form that was over 0.04 eV lower with no O–O or metal–metal bond. A wider search can still find lower ones. A sputtered or ALD film isn't made so, and its structure may differ.", "known_errors": "At three sites in r²SCAN with a whole hole, a 3×3×3 mesh in place of the four k-points changed the cross-section by 1% on average, and moved the edge and peaks by at most 0.1 eV, though a faint peak can come or go. No larger cell was tried, and no second code has repeated a spectrum.", "lab_check": "Six measured peaks of crystalline β-Ga₂O₃, In₂O₃ and Mg(OH)₂ were compared with our nearest ones. On the scale that we had fixed beforehand, from the highest peaks of ZnO and MgO, r²SCAN's with a whole hole were 1.0 eV off on average, or 30% of the peaks' spacing, which misses our bar of 15%. That matched different peaks of MgO, so after seeing the spectra we set the scale here on ZnO alone. On it the miss is 0.5 eV (15%) with a whole hole in either functional, which is no fresh test. Half a hole does as well on the oxides, but gives no separate first peak in the hydroxide. The heights weren't checked, and we found no measured spectrum of a film like these or of a defect.", "series": "O K edges: oxygen vacancies in amorphous In–Ga–Zn oxide (In:Ga:Zn = 1:3:2)", "cell": {"name": "cell 6, site 134", "atoms_with_no_defect": "In12 Ga36 Zn24 O96", "side_Å": 12.77, "film's_density_g/cm³": 5.48}, "charge": "0", "metals_about_the_vacant_site_in_the_perfect_film": "Ga2Zn", "atoms_within_4_Å_of_the_defect_or_described_below,_by_their_numbers_in_this_cell,_xyz_in_Å": "the vacant site: 0.00 0.00 0.00; Ga 16: 0.62 -1.14 0.71; Ga 15: -0.35 -0.02 -1.50; Zn 53: -1.83 0.21 0.65; O 107: -2.04 0.86 -1.25; O 138: 2.42 -0.96 0.84; O 164: -1.13 2.50 0.68; O 75: 0.04 -2.87 0.10; Ga 38: 0.76 2.70 0.65; O 97: 1.97 2.04 -0.61; O 159: 1.01 1.72 2.15; O 93: 0.58 -1.22 2.70; O 151: -1.31 -1.36 -2.38; O 146: 0.58 0.83 -2.87; O 155: -2.62 -1.57 0.32; O 129: -2.11 0.56 2.52; Zn 67: -1.78 -2.81 -0.97; In 1: -0.25 0.65 3.58; Ga 22: 1.90 2.09 -2.43; O 99: 2.99 -1.15 -2.08; In 7: -2.48 2.93 -0.90; Zn 55: -3.20 -0.40 -2.35", "O": "atom 75", "is": "the most changed O within 4 Å", "neighbours_(and_how_many_O_each_metal_has)": "Ga at 1.93 Å (3 O), Ga at 1.97 Å (4 O), Zn at 2.10 Å (5 O), In at 2.27 Å (5 O)", "from_the_defect_Å": 2.87, "in_the_perfect_film": "Ga at 1.88 Å (4 O), Ga at 2.00 Å (4 O), Zn at 2.12 Å (5 O), In at 2.29 Å (5 O)", "moved_from_there_Å": 0.05, "initial-state_shift_in_r²SCAN_eV": 0.56, "of_which_the_change_from_the_perfect_film_eV": -0.17, "absorption_in_the_perfect_film": {"cross-section_in_Mb_at_every_0.5_eV_from_528_eV": {"r²SCAN, whole hole": "0.00 0.00 0.00 0.00 0.00 0.00 0.00 0.02 0.08 0.22 0.49 0.81 1.03 1.03 1.05 1.11 1.10 1.11 0.94 0.77 0.71 0.78 0.87 0.80 0.67 0.51 0.37 0.31 0.29 0.27 0.25 0.25 0.23 0.24 0.26 0.28 0.31 0.34 0.36 0.36 0.36", "r²SCAN, half a hole": "0.00 0.00 0.00 0.00 0.00 0.00 0.01 0.04 0.13 0.29 0.47 0.65 0.81 0.89 0.96 1.02 1.17 1.33 1.27 1.07 0.96 1.02 1.11 1.12 0.97 0.71 0.54 0.45 0.39 0.35 0.32 0.30 0.30 0.31 0.31 0.33 0.36 0.39 0.40 0.40 0.41", "LAK, whole hole": "0.00 0.00 0.00 0.00 0.00 0.00 0.00 0.03 0.10 0.25 0.52 0.83 1.02 1.00 1.03 1.11 1.08 1.05 0.88 0.72 0.67 0.74 0.83 0.76 0.64 0.49 0.35 0.30 0.28 0.27 0.25 0.24 0.24 0.24 0.26 0.28 0.31 0.33 0.35 0.36 0.36"}, "peaks_in_eV_(and_Mb)": {"r²SCAN, whole hole": "536.3 (1.12), 539.0 (0.87)", "r²SCAN, half a hole": "536.6 (1.34), 539.3 (1.13)", "LAK, whole hole": "534.1 (1.03), 535.5 (1.11), 539.0 (0.83)"}, "edge_eV": {"r²SCAN, whole hole": 532.56, "r²SCAN, half a hole": 532.4, "LAK, whole hole": 532.49}, "mean_energy_eV": {"r²SCAN, whole hole": 538.34, "r²SCAN, half a hole": 538.7, "LAK, whole hole": 538.32}}, "absorption_with_the_defect": {"cross-section_in_Mb_at_every_0.5_eV_from_528_eV": {"r²SCAN, whole hole": "0.00 0.00 0.00 0.00 0.00 0.00 0.01 0.07 0.21 0.38 0.57 0.75 0.81 0.90 0.94 0.90 0.97 1.07 1.03 0.88 0.81 0.88 0.87 0.74 0.60 0.49 0.42 0.37 0.33 0.29 0.26 0.24 0.24 0.26 0.27 0.27 0.28 0.30 0.33 0.35 0.35", "r²SCAN, half a hole": "0.00 0.00 0.00 0.00 0.00 0.01 0.05 0.14 0.27 0.40 0.53 0.67 0.82 0.89 0.83 0.83 0.93 1.14 1.24 1.11 1.09 1.19 1.19 1.03 0.82 0.68 0.59 0.51 0.44 0.37 0.32 0.30 0.32 0.33 0.32 0.31 0.32 0.35 0.37 0.37 0.40", "LAK, whole hole": "0.00 0.00 0.00 0.00 0.00 0.00 0.02 0.09 0.24 0.40 0.59 0.74 0.78 0.89 0.93 0.89 0.96 1.04 0.97 0.82 0.77 0.83 0.82 0.70 0.57 0.48 0.41 0.37 0.33 0.30 0.26 0.24 0.24 0.26 0.27 0.27 0.27 0.29 0.32 0.34 0.35"}, "peaks_in_eV_(and_Mb)": {"r²SCAN, whole hole": "534.9 (0.94), 536.6 (1.07), 538.7 (0.89)", "r²SCAN, half a hole": "534.4 (0.90), 536.9 (1.24), 538.7 (1.21)", "LAK, whole hole": "534.9 (0.93), 536.5 (1.04), 538.7 (0.84)"}, "edge_eV": {"r²SCAN, whole hole": 532.12, "r²SCAN, half a hole": 531.92, "LAK, whole hole": 532.04}, "mean_energy_eV": {"r²SCAN, whole hole": 538.33, "r²SCAN, half a hole": 538.61, "LAK, whole hole": 538.29}}, "change_from_the_perfect_film_eV": {"edge": {"r²SCAN, whole hole": -0.45, "r²SCAN, half a hole": -0.47, "LAK, whole hole": -0.45}, "mean energy": {"r²SCAN, whole hole": -0.02, "r²SCAN, half a hole": -0.09, "LAK, whole hole": -0.02}}, "run_times": ["r²SCAN ground state, with core levels and field gradients, in VASP, 2 runs (167 to 168 atoms): 791 to 1,169 s each on 16 vCPUs (AMD EPYC).", "r²SCAN single point with a core hole, and its absorption at that density, in VASP, 2 runs (167 to 168 atoms): 2,930 to 3,232 s each on 16 vCPUs (AMD EPYC, Intel Xeon).", "r²SCAN single point with half a core hole, and its absorption at that density, in VASP, 2 runs (167 to 168 atoms): 1,422 to 2,079 s each on 16 vCPUs (AMD EPYC).", "LAK single point with a core hole, and its absorption at that density, in VASP, 2 runs (167 to 168 atoms): 1,792 to 1,995 s each on 16 vCPUs (AMD EPYC).", "LAK ground state, with core levels and field gradients, in VASP, 2 runs (167 to 168 atoms): 613 to 968 s each on 16 vCPUs (AMD EPYC, Intel Xeon)."]}